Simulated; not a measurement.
{"formula": "Fe5Al2Si", "space_group": "I4/mmm", "property": "surface energy and work function", "of": {"face": "(1 0 1)", "terminations": ["Al, with Fe at 0.52 Å and Fe at 0.97 Å beneath it as cut", "Fe, with Si at 0.45 Å beneath it as cut"]}, "method": {"name": "r²SCAN on a slab", "program": "dft", "known_error": "In our r²SCAN tests on four faces of Fe and Ni, work functions were 0.25 to 1.0 eV too low, and Fe's mean surface energy matched measurement; other magnets' are untested."}, "notes": ["The slab was started in the crystal's magnetic order, and no other was tried at the face.", "The surface stress is rough: in our test on one face of a metal, it went from 0.8 to 1.9 N/m with the mesh and the thickness.", "The moments are sizes, for each element's outermost atoms, however deep those lie. Each is within a sphere whose radius is about 0.4 of its atom's shortest bond, so a change in that bond at the face changes the value by that alone.", "The cut breaks 24.7 Fe–Al (2.54 to 2.57 Å), 12.4 Fe–Fe (2.44 to 2.91 Å), 8.2 Fe–Si (2.44 Å) and 4.1 Al–Si (2.72 Å) bonds per nm², besides 8.2 Al–Al (2.97 Å) contacts, for the two new faces together.", "The slab's two sides differ, so its energy and stress are their means, and any pair of numbers is in the order of the terminations.", "The slab is bare and stoichiometric. A learned potential (PET-OMat) chose its cut and starting positions, from which r²SCAN relaxed it, with its middle held. A reconstruction may have been missed, and no other thickness was tried.", "The remaining notes are on the crystal's structure and ground state.", "r²SCAN puts the magnetic metals Cr, Fe and Co too low in energy beside many of their compounds, so one that has been made can seem unstable, most of all where that element is among its competing phases.", "r²SCAN can give a metal moments that are too large, or that the real one lacks, and can choose the wrong order."], "caution": "The crystal's structure or ground state is in some doubt; see the notes after the results.", "structure": {"cell": {"a": 4.201, "c": 10.755}, "sites": [["Fe", "2a", 0, 0, 0], ["Fe", "8g", 0, 0.5, 0.1146], ["Al", "4e", 0, 0, 0.2475], ["Si", "2b", 0, 0, 0.5]], "relaxed_in": "r²SCAN", "starting_structure": "a calculated one from the Alexandria database", "slab": {"atoms": 48, "thickness_A": 11.7, "surface_cell": {"a": 4.2, "b": 11.55, "gamma": 90.0}}}, "values": {"mean_surface_energy_J_per_m2": 2.17, "work_function_eV": [4.65, 4.02], "mean_tensile_surface_stress_averaged_over_directions_N_per_m": 1.3, "outer_atoms_move_out_from_slab_middle_A": [{"Al": -0.09}, {"Fe": -0.12}], "moment_within_spheres_of_topmost_atoms_μB": [{"Fe": 2.76}, {"Fe": 2.79}], "their_moment_within_spheres_in_the_crystal_μB": [{"Fe": 2.12}, {"Fe": 2.12}]}, "ground_state": {"method": "r²SCAN", "program": "dft", "energy_above_hull_meV_per_atom": 85, "magnetic_order": "antiferromagnetic", "kind_of_order_is_decided_in_this_method": false}, "notes_on_the_results": {"notes": ["Another cut of this face gives 2.15 J/m², as the mean of its two sides.", "Another cut of this face gives 2.17 J/m².", "The remaining notes are on the crystal's structure and ground state.", "Another structure of this formula, one from Alexandria in space group I4/mmm too, with much the same sites but 3% larger in volume, lies 27 meV per atom below the crystal.", "The magnetic order is undecided, since the lowest states are too close to rank with confidence.", "Against the structure on which the magnetic orders were first compared, the lowest one's relaxation shifts atoms by up to 0.05 Å."]}, "run_times": {"this_property": ["The learned potential PET-OMat, first guess at the structure, which DFT may not use (16 atoms): 9 s on 4 vCPUs (AMD EPYC).", "The learned potential PET-OMat, screening and relaxations of candidate slabs, 4 runs: from 54 s (at most 96 atoms, 1 face) to 2.7 min (at most 96 atoms, 10 faces) on 16 vCPUs (AMD EPYC), summing to 7.3 min.", "r²SCAN relaxation in a fixed cell, 5 runs (spin-polarised, cell with vacuum): from 21 s (16 atoms, 81 k-points, 4 steps) to 15 min (96 atoms, 20 k-points, 12 steps) on 16 vCPUs (AMD EPYC), summing to 33 min.", "r²SCAN single point, 9 runs (spin-polarised): from 21 s (16 atoms, 1,183 k-points) to 9.4 min (96 atoms, 35 k-points, cell with vacuum) on 16 vCPUs (AMD EPYC), summing to 21 min.", "Together these used 17 vCPU-hours.", "These runs were for 5 cuts of its faces together."]}}